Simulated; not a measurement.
{"formula": "K3UPu2S6", "space_group": "C2/m", "property": "Bader charges", "method": {"name": "r²SCAN+rVV10, with Bader's analysis of the density", "program": "our DFT code", "known_error": "In our tests on over 100 crystals, our DFT code's and VASP's mean charges of an element differed by 0.01 e in the median, and by about 0.3 e at most, in perchlorates, where our DFT code's match a calculation with all the electrons."}, "notes": ["A Bader charge is not an oxidation state: in a salt it's usually smaller, and in an alloy it also counts how the atoms share the space.", "Our own script averages the atoms' charges, and gives any maximum of the density on a bond between two like atoms of a non-metal or metalloid to those atoms.", "The values leave out spin–orbit coupling.", "The remaining notes are on the crystal's structure and ground state.", "A partly filled 5f shell has several states in r²SCAN, and a calculation can end in one that is up to 0.1 eV per atom above the lowest, with another gap and another ranking of the magnetic orders.", "The ground state's moments on uranium and plutonium are the spins alone, without the orbital moments that spin–orbit coupling brings. The real moments on uranium and plutonium, and their order, may be quite different, or they may vanish.", "r²SCAN puts the filled 5f levels of uranium and plutonium too high and the empty ones too low, so the real gap may be much wider than r²SCAN's.", "r²SCAN+rVV10 can choose the wrong magnetic order, or give one to a crystal that really has none."], "structure": {"cell": {"a": 7.168, "b": 12.39, "c": 7.64, "beta": 108.37}, "sites": [["K", "2a", 0, 0, 0], ["K", "4g", 0, 0.3329, 0], ["U", "2d", 0, 0.5, 0.5], ["Pu", "4h", 0, 0.1665, 0.5], ["S", "4i", 0.2375, 0, 0.7065], ["S", "8j", 0.2339, 0.3351, 0.7075]], "relaxed_in": "r²SCAN+rVV10", "starting_structure": "a calculated one from the Alexandria database"}, "values": {"mean_charges_e": {"K": 0.8, "U": 1.99, "Pu": 1.77, "S": -1.32}, "mean_basin_volumes_Å3": {"K": 20.9, "U": 21.2, "Pu": 21.1, "S": 32.6}}, "ground_state": {"method": "r²SCAN+rVV10", "program": "our DFT code", "energy_above_hull_meV_per_atom": 0, "magnetic_order": "ferromagnetic"}, "run_times": {"this_property": ["Our DFT code, r²SCAN+rVV10 single point with Bader charges (12 atoms, 180 k-points, spin-polarised): 3.4 min on 16 vCPUs (Intel Xeon)."]}}